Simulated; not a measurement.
{"formula": "RbCoNpN3", "space_group": "P-1", "property": "Mössbauer parameters", "of": {"nucleus": "237Np"}, "method": {"name": "r²SCAN", "program": "dft", "known_error": "In our tests its isomer shifts missed 6 measured ones by 6 mm/s on average, of a range of 92."}, "notes": ["The parameters are for atoms at rest. They are calculated with harder PAW data than usual. Velocities are for the γ ray of 59.54 keV. The coupling is eQVzz, for the ground level's tabulated quadrupole moment Q of +3886 mb (Stone, IAEA, INDC(NDS)-0833, 2021).", "The isomer shift is against NpAl₂, from the density at the nucleus by a straight line that is fitted to the measured shifts of 6 sites. So few sites, of which only one is in a metal, make the known error itself unsure. The one of Np(VI) was missed by 16 mm/s when it was left out of the fit. We haven't compared this nucleus's calculated couplings with measured ones.", "Spin–orbit coupling is left out, which can move the gradients at and beside Np. In our tests it moved some heavy elements' by next to nothing, and Bi's in Bi₂Se₃ by over half.", "The gradients are those of the magnetic state, whose order, uneven filling of the orbitals or slight distortion can give a site a gradient or an asymmetry that the structure's symmetry forbids.", "The remaining notes are on the crystal's structure and ground state.", "A partly filled 5f shell has several states in r²SCAN, and a calculation can end in one that is up to 0.1 eV per atom above the lowest, with another gap and another ranking of the magnetic orders. An order of the 5f electrons can distort a crystal far more here than it really does: in our tests it strained a cubic one by 3.5%.", "The ground state's moments on neptunium are the spins alone, without the orbital moments that spin–orbit coupling brings. The real moments on neptunium, and their order, may be quite different, or they may vanish.", "r²SCAN puts the filled 5f levels of neptunium too high and the empty ones too low, so the real gap may be much wider than r²SCAN's.", "r²SCAN can choose the wrong magnetic order, or give one to a crystal that really has none.", "r²SCAN puts the magnetic metals Cr, Fe and Co too low in energy beside many of their compounds, so this crystal's energy above the hull may be too high."], "caution": "The crystal's structure or ground state is in some doubt; see the notes after the results.", "values": {"sites": {"Np": {"isomer_shift_mm_per_s": -30, "quadrupole_coupling_mm_per_s": null}}}, "structure": {"cell": {"a": 3.468, "b": 7.887, "c": 8.205, "alpha": 72.43, "beta": 89.39, "gamma": 87.16}, "sites": [["Rb", "2i", 0.2347, 0.2035, 0.2663], ["Co", "2i", 0.2418, 0.0727, 0.9034], ["Np", "2i", 0.2671, 0.6669, 0.3433], ["N", "2i", 0.1959, 0.1647, 0.6584], ["N", "2i", 0.2683, 0.8489, 0.0596], ["N", "2i", 0.2868, 0.5121, 0.6371]], "relaxed_in": "r²SCAN", "starting_structure": "a calculated one from the Alexandria database"}, "ground_state": {"method": "r²SCAN", "program": "dft", "energy_above_hull_meV_per_atom": 42, "magnetic_order": "antiferromagnetic"}, "notes_on_the_results": {"notes": ["At Np the calculation gives a quadrupole coupling eQVzz of +151.88 mm/s, from Vzz = +77.6 at 50° to its shortest bond (to N) and η = 0.13, with Vzz in 10²¹ V/m².", "No quadrupole coupling is given as a value, since the f shell may be partly filled, and this calculation can't be relied on for which of its orbitals are filled.", "No hyperfine field is given, since at Np it usually comes mostly from the 5f electrons' orbital moment, which needs spin–orbit coupling.", "The remaining notes are on the crystal's structure and ground state.", "The crystal's relaxation began in space group P2_1/m with 12 atoms in the primitive cell, and didn't keep that symmetry.", "Against the structure on which the magnetic orders were first compared, the lowest one's relaxation strains the crystal by up to 2.8% and shifts atoms by up to 0.19 Å."]}, "run_times": {"this_property": ["r²SCAN single point with electric field gradients (24 atoms, 240 k-points, spin-polarised, 800 eV cutoff): 36 min on 16 vCPUs (Intel Xeon)."]}}